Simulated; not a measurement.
{"material": "amorphous Zn₆₂W₂₀Ge₁₈ oxide", "nominal_atomic_percent": {"Ge": 6.98, "O": 61.24, "W": 7.75, "Zn": 24.03}, "how_its_cells_were_made": "The learned potential PET-MAD-S 1.6 cooled 6 melts of about 101 atoms (starting temperature 2200 to 2700 K) at 47 to 59 K/ps, with its pressure corrected to DFT's, to 45% of their starting temperature, and then to 300 K in a few ps. VASP, in r²SCAN+rVV10 without spin, then relaxed each glass's atoms and volume at 0 K. Springs kept the hot anions from pairing. So fast a quench leaves more disorder than a real glass has, and the composition may really crystallise or unmix.", "cell": "Number 2 of 6. One cell's values scatter about the glass's.", "atoms_in_the_cell": {"Ge": 7, "O": 63, "W": 8, "Zn": 25}, "structure": {"method": "A learned potential's quench, last relaxed in r²SCAN+rVV10 by our DFT code.", "cubic_cell_side_angstrom": 10.855, "positions_angstrom": {"Ge": [[8.94, 10.78, 1.2], [9.6, 6.55, 3.7], [2.63, 10.83, 3.51], [4.31, 3.6, 2.89], [9.55, 1.56, 6.42], [10.44, 5.73, 6.85], [5.32, 6.43, 9.98]], "O": [[9.11, 5.87, 8.03], [3.59, 2.81, 1.46], [6.05, 9.9, 5.29], [7.13, 0.4, 8.65], [1.78, 7.0, 8.8], [9.56, 5.67, 5.26], [3.62, 7.78, 2.87], [8.27, 9.98, 3.92], [6.84, 7.0, 6.48], [0.89, 4.69, 7.27], [3.28, 5.14, 6.01], [4.47, 6.47, 8.41], [9.63, 3.27, 6.4], [0.12, 3.08, 1.48], [1.62, 6.44, 4.24], [10.33, 0.96, 7.87], [10.18, 0.46, 2.35], [4.86, 5.01, 0.02], [1.74, 2.27, 6.97], [3.09, 0.3, 5.16], [10.53, 3.33, 9.42], [7.37, 0.48, 1.8], [4.02, 10.46, 10.79], [2.48, 3.82, 9.21], [1.37, 9.62, 3.53], [2.76, 9.51, 8.47], [4.08, 2.94, 4.51], [1.09, 9.54, 6.39], [9.26, 0.57, 10.48], [6.11, 9.02, 2.39], [10.32, 5.53, 2.52], [7.93, 6.7, 3.19], [10.63, 0.95, 5.06], [0.77, 3.49, 4.14], [3.21, 4.96, 3.01], [6.0, 3.7, 2.4], [5.41, 1.03, 7.05], [5.72, 9.2, 7.88], [8.14, 3.37, 0.64], [6.9, 7.11, 0.03], [9.18, 9.04, 1.29], [8.58, 8.44, 9.32], [0.16, 9.28, 9.14], [1.61, 1.27, 9.7], [8.46, 9.51, 7.03], [5.14, 5.87, 4.21], [10.32, 8.13, 3.73], [4.1, 10.73, 2.58], [4.3, 7.79, 10.66], [9.09, 2.7, 3.43], [1.68, 1.34, 2.9], [9.54, 6.19, 10.8], [1.74, 5.58, 0.62], [5.15, 3.53, 7.71], [1.69, 8.92, 0.68], [7.89, 1.01, 6.14], [6.85, 5.63, 9.12], [5.49, 2.17, 10.17], [3.62, 7.8, 5.67], [6.89, 4.36, 5.58], [7.66, 2.97, 8.52], [0.28, 7.34, 6.73], [6.17, 1.24, 3.83]], "W": [[6.05, 2.2, 8.46], [1.28, 8.58, 8.0], [6.94, 10.35, 7.03], [0.06, 2.27, 3.04], [1.18, 2.68, 8.71], [3.51, 6.67, 4.24], [6.6, 10.35, 3.56], [8.37, 6.74, 9.6]], "Zn": [[4.97, 4.23, 5.77], [9.36, 10.34, 8.84], [1.38, 5.38, 2.48], [7.58, 7.91, 1.68], [2.81, 5.51, 7.89], [10.2, 10.18, 4.1], [6.89, 6.36, 4.74], [3.04, 4.27, 0.24], [4.73, 1.3, 5.27], [6.31, 3.89, 0.42], [8.91, 2.4, 9.95], [0.28, 8.82, 1.9], [2.05, 10.4, 10.4], [4.54, 9.34, 9.34], [2.27, 7.23, 10.78], [4.2, 9.01, 1.44], [1.1, 8.18, 4.96], [1.47, 0.54, 6.21], [9.66, 4.53, 1.0], [7.43, 2.39, 2.45], [7.18, 5.22, 7.26], [1.9, 3.86, 5.64], [5.1, 7.56, 6.91], [8.52, 3.74, 4.95], [4.31, 1.19, 0.83]]}}, "density": {"method": "The volume that VASP's r²SCAN+rVV10 gave after the learned potential's quench.", "known_error": "It was 4% from the measured density (root mean square) in 45 oxide glasses and dense films.", "g_per_cm3": 6.0}, "thermal_conductivity": {"method": "Calculated by the harmonic theory of Allen and Feldman, in r²SCAN+rVV10 without spin, by our plane-wave PAW DFT code. That relaxed the cell's atoms again at its volume, to 0.003 eV/Å, and found its force constants by perturbation theory, at 500 eV and Γ. They were interpolated to 4×4×4 wavevectors, with the long-ranged forces of the Born charges. A mode's diffusivity sums its couplings to the others by the heat flux, and we gave that sum's delta function a Gaussian's standard deviation of 0.96 meV, which is four spacings of the lower half of the modes. The modes have Bose–Einstein statistics, and the structure is frozen at every temperature. Anharmonicity, the long free paths of sound waves, any electrons' heat and a film's interfaces are left out.", "known_error": "It usually reads low, and it failed its check on films. For about 55 bulk oxide glasses at room temperature, it gave a median 0.8 of the measured value, and 0.65 to 1.1 for eight in ten. About a quarter of those were measured as diffusivities, which we multiplied by our own heat capacities. For 19 oxide and nitride films the median was 0.8 too, but that range was 0.5 to 1.6, and it predicted the changes between one laboratory's films no better than assuming none. In–Zn and In–Ga–Zn oxides read 0.45 to 0.75, and no oxide of Hf or Zr could be checked. Other temperatures are nearly unchecked, and the cold values can be much lower still, as Si₃N₄'s was at 100 K.", "cautions": ["Some of these results are doubtful; see the notes after them."], "at_300_k_w_per_m_k": 0.634, "along_x_y_and_z_at_300_k_w_per_m_k": [0.633, 0.602, 0.667], "by_temperature_w_per_m_k": {"100 K": 0.388, "150 K": 0.492, "200 K": 0.557, "250 K": 0.602, "300 K": 0.634, "400 K": 0.675, "500 K": 0.698, "600 K": 0.712}, "notes_on_the_results": {"cautions": ["In this cell, some interpolated modes away from Γ are imaginary, and are left out."]}}, "dielectric_response": {"method": "Perturbation theory in r²SCAN+rVV10 by our DFT code, on a shifted 2×2×2 mesh, with the ions' part from the harmonic modes at Γ. One soft mode can dominate that part in a cell.", "known_error": "These weren't themselves checked against measurements. In 356 oxide cells both constants were a median 2% above those of a method in VASP, whose static constant erred by about 25% against measured oxides. That one was 1.6 to 1.8 times too high for five of nine films with much La or Zr, and only 0.4 to 0.6 of the four highest measured constants, those of Nb₂O₅, SrTa₂O₆, LaLuO₃ and a bismuth borate.", "electronic_dielectric_constant": 3.91, "static_dielectric_constant": 13.5, "mean_born_charges_e": {"Ge": 3.54, "O": -1.96, "W": 5.28, "Zn": 2.25}}, "run_times": ["r²SCAN+rVV10 relaxation, perturbation theory with a field and Allen–Feldman sums in our DFT code (103 atoms): 604 s on 16 vCPUs (AMD EPYC)."]}